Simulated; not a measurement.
{"formula": "Y2ScPd2", "space_group": "P4/mbm", "property": "electric field gradients and quadrupole couplings", "method": {"name": "r²SCAN", "program": "our DFT code", "known_error": "In our tests on 74 crystals, 83 quadrupole couplings of various elements lay typically 10% from the measured ones, and within 25% four times in five, though small ones can be far off."}, "notes": ["The gradients are for atoms at rest. Vzz is the tensor's principal value of largest size. A coupling is the size of eQVzz/h, for the isotope's tabulated quadrupole moment Q (Stone, IAEA, INDC(NDS)-0833, 2021).", "The gradient at Pd is what is left of large parts that cancel. In our repeats of gradients over 0.3 × 10²¹ V/m² that passed our other checks, our DFT code's and VASP's sizes differed by over a quarter at 3 of 36 sites of Pd and 12 of 55 of Pt."], "caution": "Some of these results are doubtful; see the notes after them.", "values": {"sites": {"Y": {"Vzz_1e21_V_per_m2": -4.4, "asymmetry": 0.95}, "Sc": {"Vzz_1e21_V_per_m2": 1.84, "asymmetry": 0.0, "Vzz_axis": "along c", "isotope": "45Sc", "quadrupole_coupling_size_MHz": 9.79, "highest_NQR_line_MHz": 2.1}, "Pd": {"Vzz_1e21_V_per_m2": -4.26, "asymmetry": 0.77, "isotope": "105Pd", "quadrupole_coupling_size_MHz": 68.0, "highest_NQR_line_MHz": 18.7}}}, "structure": {"cell": {"a": 7.487, "c": 4.06}, "sites": [["Y", "4g", 0.169, 0.669, 0], ["Sc", "2b", 0, 0, 0.5], ["Pd", "4h", 0.3655, 0.8655, 0.5]], "relaxed_in": "r²SCAN", "starting_structure": "a calculated one from the Open Quantum Materials Database"}, "ground_state": {"method": "r²SCAN", "program": "our DFT code", "energy_above_hull_meV_per_atom": 33, "magnetic_order": "none"}, "notes_on_the_results": {"notes": ["At Y and Pd, a coarser mesh of k-points may change the gradient by up to a quarter, or by 0.04 × 10²¹ V/m² where it is small.", "Where the asymmetry is near 1, Vzz's sign and axis say little."]}, "run_times": {"this_property": ["Our DFT code, r²SCAN single point with electric field gradients (10 atoms, 1,782 k-points): 16 s on 16 vCPUs (AMD EPYC).", "Our DFT code, r²SCAN single point with electric field gradients (10 atoms, 792 k-points): 30 s on 4 vCPUs (AMD EPYC).", "Together these used 6.3 vCPU-minutes."]}}